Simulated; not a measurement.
{"formula": "Ba4InO2", "space_group": "Ima2", "property": "magnetic moments under pressure", "method": {"name": "r²SCAN+rVV10, from cells of slightly less and more volume with the shape and atoms relaxed, at 0 K", "program": "dft", "known_error": "In our tests of r²SCAN on three strongly magnetic metals, the net moment's fall with pressure was within 12% of the measured one in two of them, but three times too small in YFe₂, and in 29 crystals whose d ln m/d ln V was 1 or more, another meta-GGA found no magnetic order in half, and typically differed by a factor of two in the rest."}, "notes": ["The remaining notes are on the crystal's structure and ground state.", "r²SCAN+rVV10 can give a metal moments that are too large, or that the real one lacks, and can choose the wrong order."], "caution": "Some of these results are doubtful; see the notes after them.", "structure": {"cell": {"a": 7.434, "b": 19.073, "c": 6.18}, "sites": [["Ba", "4a", 0, 0, 0], ["Ba", "4b", 0.25, 0.108, 0.4711], ["Ba", "8c", 0.0125, 0.1967, 0.9692], ["In", "4b", 0.25, 0.6051, 0.9813], ["O", "4b", 0.25, 0.0971, 0.0427], ["O", "4b", 0.25, 0.2289, 0.6819]], "relaxed_in": "r²SCAN+rVV10", "starting_structure": "a calculated one from the Alexandria database"}, "values": {"log_moment_slope_with_log_volume": null, "hydrostatic_bulk_modulus_GPa": null}, "ground_state": {"method": "r²SCAN+rVV10", "program": "dft", "energy_above_hull_meV_per_atom": 61, "magnetic_order": "antiferromagnetic"}, "notes_on_the_results": {"notes": ["Under pressure the cell's shape doesn't follow smoothly, so the numbers that follow may be far off, and don't count as results. With 2% less and more volume (steps of 0.02 in ln V), and the shape and atoms relaxed, in the same magnetic order, the pressure changes by +0.57 and −0.52 GPa, which is a bulk modulus of 27.1 GPa. Each 1% of volume changes a by 0.36%, b by 0.21% and c by 0.44%. The integral of the spin density's size, which is 0.11 μB per atom, changes by −0.46% when squeezed and by +0.51% when stretched, so d ln m/d ln V is 0.24.", "The remaining notes are on the crystal's structure and ground state.", "The crystal's relaxation began in space group Cc with 14 atoms in the primitive cell, and ended within 0.03 Å of the higher symmetry of space group Ima2.", "In its magnetic order, a distortion strains the crystal by up to 0.2%, which is averaged out in the structure that is given."]}, "run_times": {"this_property": ["r²SCAN+rVV10 relaxation in a fixed cell, 11 runs (28 atoms, 120 k-points, spin-polarised): from 7.8 min (3 steps) to 23 min (8 steps) on 16 vCPUs (AMD EPYC), summing to 2.6 h."]}}